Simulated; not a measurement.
{"formula": "La2GaN3", "space_group": "C2/c", "property": "Seebeck coefficient against doping and temperature", "of": {"carriers": "holes"}, "method": {"name": "Boltzmann equation at a constant relaxation time, on r²SCAN's bands with spin–orbit coupling", "program": "The DFT code and BoltzTraP2 26.3.1", "known_error": "In our only tests with gaps over 1 eV in r²SCAN, on three oxides and TiCoSb, whose gaps reach 2.2 eV, it fell short of all 14 measured coefficients, typically by a third. Our checks add no k-points between the lines that a note describes, so a value can occasionally be off by several times what they show, above all where many bands cross near an edge, as in a supercell."}, "notes": ["Each mass is that of one parabolic band with as many holes and the same conductivity or Seebeck coefficient.", "The values without an axis are for grains of all orientations side by side. In so low a symmetry the axes are the conductivity's principal ones, which are found anew at each doping and temperature.", "While one sign of carrier conducts, the coefficient depends on how the relaxation time changes with energy, and not on its length. The second set of values has scattering in proportion to the density of states, which in doped crystals missed measurements by more, nearly always falling short, and sometimes had the wrong sign.", "Doping only moves the Fermi level in the static crystal's bands, which is crude at 10²¹ per cm³. Phonon drag and polarons are left out, and whether the crystal can be so doped or so heated isn't calculated.", "The remaining notes are on the crystal's structure and ground state.", "The gap in r²SCAN is typically 20 to 30% too narrow, by our tests."], "caution": "Some of these results are doubtful; see the notes after them.", "structure": {"cell": {"a": 5.714, "b": 10.932, "c": 11.993, "beta": 93.48}, "sites": [["La", "8f", 0.2391, 0.1053, 0.4252], ["La", "8f", 0.2395, 0.2068, 0.8491], ["Ga", "8f", 0.2308, 0.4985, 0.3372], ["N", "4e", 0, 0.5982, 0.25], ["N", "4e", 0, 0.9926, 0.25], ["N", "8f", 0.1741, 0.3229, 0.3703], ["N", "8f", 0.2176, 0.1005, 0.0286]], "relaxed_in": "r²SCAN", "starting_structure": "a calculated one from the Materials Project"}, "values": {"net_doping_per_cm3": [1e+18, 1e+19, 1e+20, 1e+21], "seebeck_coefficient_microvolt_per_K": {"300 K": [598, 402, 218, 85], "600 K": [714, 516, 321, 148], "900 K": [772, 574, 377, 189]}, "seebeck_coefficient_with_scattering_by_density_of_states_microvolt_per_K": {"300 K": [503, 307, 131, 20], "600 K": [622, 425, 232, 68], "900 K": [691, 492, 296, 114]}, "seebeck_coefficient_by_axis_microvolt_per_K": {"best conducting": {"300 K": [594, 398, 214, 71], "600 K": [699, 501, 306, 128], "900 K": [754, 555, 358, 170]}, "second": {"300 K": [569, 372, 186, 129], "600 K": [770, 572, 375, 187], "900 K": [812, 614, 416, 218]}, "third": {"300 K": [659, 461, 271, 65], "600 K": [691, 493, 300, 143], "900 K": [767, 569, 373, 194]}}, "conductivity_over_relaxation_time_1e18_per_ohm_m_s": {"300 K": [0.024, 0.23, 2.2, 15], "600 K": [0.016, 0.16, 1.5, 12], "900 K": [0.011, 0.11, 1.1, 9.6]}, "conductivity_over_relaxation_time_by_axis_1e18_per_ohm_m_s": {"best conducting": {"300 K": [0.047, 0.47, 4.3, 29], "600 K": [0.029, 0.29, 2.8, 21], "900 K": [0.019, 0.19, 1.9, 16]}, "second": {"300 K": [0.014, 0.14, 1.2, 12], "600 K": [0.011, 0.11, 1.1, 11], "900 K": [0.0098, 0.098, 0.97, 9.3]}, "third": {"300 K": [0.01, 0.1, 1.1, 5.7], "600 K": [0.0073, 0.072, 0.69, 4.9], "900 K": [0.0048, 0.048, 0.47, 3.9]}}, "undoped_seebeck_coefficient_microvolt_per_K": {"900 K": -311}, "undoped_seebeck_coefficient_with_scattering_by_density_of_states_microvolt_per_K": {"900 K": -659}, "undoped_seebeck_coefficient_by_axis_microvolt_per_K": {"best conducting": {"900 K": -200}, "second": {"900 K": -896}, "third": {"900 K": 241}}, "undoped_conductivity_over_relaxation_time_1e18_per_ohm_m_s": {"900 K": 2.4e-05}, "undoped_conductivity_over_relaxation_time_by_axis_1e18_per_ohm_m_s": {"best conducting": {"900 K": 3e-05}, "second": {"900 K": 2.3e-05}, "third": {"900 K": 1.9e-05}}, "undoped_carriers_of_each_sign_per_cm3": {"900 K": 800000000000000.0}, "fermi_level_below_the_valence_band_top_eV": {"300 K": [-0.11, -0.05, 0.02, 0.12], "600 K": [-0.3, -0.18, -0.06, 0.09], "900 K": [-0.52, -0.34, -0.16, 0.04]}, "conductivity_mass_in_electron_masses": {"300 K": [1.2, 1.2, 1.3, 1.8], "600 K": [1.8, 1.8, 1.8, 2.3], "900 K": [2.5, 2.5, 2.5, 2.9]}, "seebeck_mass_in_electron_masses": {"300 K": [2.3, 2.3, 2.4, 3.0], "600 K": [2.8, 2.8, 2.8, 3.0], "900 K": [2.9, 2.9, 2.9, 2.9]}, "highest_power_factor_over_relaxation_time_1e10_W_per_m_K2_s": {"300 K": 12, "600 K": 27, "900 K": 34}, "doping_at_that_power_factor_per_cm3": {"300 K": 3e+20, "600 K": 8e+20, "900 K": 1e+21}, "seebeck_coefficient_at_that_power_factor_microvolt_per_K": {"300 K": 139, "600 K": 163, "900 K": 189}, "gap_of_these_bands_eV": 2.08}, "ground_state": {"method": "r²SCAN", "program": "dft", "energy_above_hull_meV_per_atom": 0, "magnetic_order": "none"}, "notes_on_the_results": {"notes": ["The bands have a gap of 2.08 eV, against a gap of 2.08 eV without spin–orbit coupling. r²SCAN puts empty f bands too low and filled ones too high, so these results would be unreliable if the narrow f bands of La lay near a band edge, which this calculation doesn't tell.", "Within 0.3 eV of their top, the valence bands have maxima at Γ (one valley), at a point near k = (0, 0.67, 0) (2 valleys, 0.03 eV lower), at Γ (one valley, 0.12 eV lower), at Γ (one valley, 0.20 eV lower) and further off at other points. Here k is in the reciprocal axes of the conventional cell. Valleys with a barrier of under 15 meV between them count as one. Where two bands cross, the interpolation can make the crossing look like a valley.", "The sums count the calculated bands' states within 1.2 eV of the band edges, with BoltzTraP2's limit on the Fermi function's argument (fd._FD_XMAX) set to 60. For the second set, our script finds the mean squared velocity at each energy in bins of 0.005 meV, on up to eight randomly shifted k-meshes.", "BoltzTraP2 interpolated the bands from 1,027 k-points that symmetry leaves distinct, and misses further points near the edges by about 1 meV. The crystal's lattice planes lie up to 12.0 Å apart, so each k-point near a band edge was put on a line of 16 across the zone, at right angles to those planes. As a check, the sums were repeated with lines of half as many, and with a Fourier series that is smoother from one line to the next, each time with other random shifts. That changes the given tables of Seebeck coefficients and conductivities by 4% or less, with a coefficient's size taken as at least 86 μV/K and at most 500.", "The undoped values hang on the gap, and the coefficient above all on the assumption that electrons and holes have the same relaxation time. At 900 K they hold only for a perfect crystal, since a real one's defects can outnumber so few carriers. At 300 and 600 K so few carriers cross the gap that they aren't given.", "The highest power factor is sought among the dopings of 10¹⁷ to 10²¹ per cm³ that give the coefficient the carriers' own sign, and leave the Fermi level within 0.5 eV of the gap. At 900 K it is still rising at one of those limits."]}, "run_times": {"this_property": ["r²SCAN+SOC single point with band energies, 3 runs (24 atoms, 30 k-points): from 43 s (bands at 29 k-points) to 2.6 min (bands at 148 k-points) on 16 vCPUs (AMD EPYC), summing to 4.2 min.", "r²SCAN+SOC single point with band energies, 5 runs (24 atoms, 30 k-points): from 3.5 min (bands at 171 k-points) to 7.0 min (bands at 170 k-points) on 16 vCPUs (Intel Xeon), summing to 23 min.", "BoltzTraP2, band interpolation and Boltzmann transport, 3 runs (24 atoms, 21 bands): from 31 s (519 irreducible k-points) to 42 s (1,027 irreducible k-points) on 4 vCPUs (AMD EPYC), summing to 1.9 min.", "BoltzTraP2, band interpolation and search for valleys (24 atoms, 21 bands, 180 irreducible k-points): 4 s on 4 vCPUs (AMD EPYC).", "Together these used 7.3 vCPU-hours."]}}